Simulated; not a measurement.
{"formula": "Sr11Re4O24", "space_group": "I4_1/a", "property": "band gap", "method": {"name": "HSE06, without phonons or spin–orbit coupling", "program": "dft", "known_error": "In our one test on a magnet of a 4d or 5d metal HSE06's gap was about 2 eV wider than the measured one, and in 44 magnetic insulators of 3d metals it missed by 0.7 eV on average."}, "notes": ["The least direct gap is taken within one spin.", "HSE06's band edges were sought on its k-mesh, at points where the ground state's bands lie at or near their edges, and where its own levels pointed to a narrower gap. So a place that symmetry doesn't fix is usually taken from those bands, and is only rough.", "Spin–orbit coupling, which is left out, may change this gap.", "An atomic sphere holds only a third to three quarters of a 4d or 5d ion's spin.", "Coordinates of k are in the reciprocal axes of the conventional cell.", "The remaining notes are on the crystal's structure and ground state.", "The magnetic orders were compared without spin–orbit coupling, which is strong on Re, and can change which is lowest.", "r²SCAN can choose the wrong magnetic order, or give one to a crystal that really has none."], "caution": "Some of these results are doubtful; see the notes after them.", "values": {"band_gap_eV": 1.09, "gap_type": "indirect", "valence_top_at": "near k = (0.26, 0.17, 0.93)", "conduction_bottom_at": "Γ", "least_direct_gap_eV": 1.16, "least_direct_gap_at": "Γ", "band_gap_with_spin_orbit_eV": null, "sizes_of_the_largest_moments_within_atomic_spheres_μB": {"Re": 0.41}}, "structure": {"origin_choice": 2, "cell": {"a": 11.651, "c": 16.222}, "sites": [["Sr", "4a", 0, 0.25, 0.125], ["Sr", "8e", 0, 0.25, 0.3638], ["Sr", "16f", 0.0234, 0.0372, 0.7167], ["Sr", "16f", 0.2036, 0.0144, 0.1384], ["Re", "8c", 0, 0, 0], ["Re", "8d", 0, 0, 0.5], ["O", "16f", 0.0123, 0.4713, 0.118], ["O", "16f", 0.079, 0.4233, 0.5844], ["O", "16f", 0.0941, 0.1274, 0.4774], ["O", "16f", 0.1048, 0.4397, 0.4234], ["O", "16f", 0.1109, 0.1144, 0.9948], ["O", "16f", 0.122, 0.3856, 0.9789]], "relaxed_in": "r²SCAN", "starting_structure": "a calculated one from the Materials Project"}, "ground_state": {"method": "r²SCAN", "program": "dft", "energy_above_hull_meV_per_atom": 0, "band_gap_eV": 0.06, "band_gap_with_spin_orbit_eV": 0.06, "magnetic_order": "ferromagnetic", "kind_of_order_is_decided_in_this_method": false}, "notes_on_the_results": {"notes": ["Both edges belong to the majority spin.", "HSE06 can hold up moments and open a false gap in a compound of a 4d or 5d metal that is really a metal, as many ruthenates and molybdates are.", "HSE06 with spin–orbit coupling isn't set up here for magnets. The change that the coupling makes in r²SCAN would leave a gap of 1.09 eV, but what it does to this partly filled shell there needn't hold in HSE06.", "The remaining notes are on the crystal's structure and ground state.", "The magnetic order is undecided, since the lowest states are too close to rank with confidence.", "The ground state's band edges weren't searched for again with spin–orbit coupling, so its gap with that may be too wide."]}, "run_times": {"this_property": ["HSE06 single point with band energies, 2 runs (78 atoms, 4 k-points, spin-polarised): 96 s (bands at 1 k-point) and 3.4 min (bands at 5 k-points) on 32 vCPUs (Intel Xeon)."]}}